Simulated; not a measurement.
{"formula": "K2ZnPo2", "space_group": "Ibam", "property": "effective masses", "method": {"name": "r²SCAN+rVV10 without spin–orbit coupling or phonons, as the bare bands' conductivity masses, averaged over each edge's carriers at 300 K", "program": "The DFT code and BoltzTraP2 26.3.1", "known_error": "Without spin–orbit coupling, masses in compounds of Tl, Pb, Bi, Po or At can be far off, and in our tests on two lead chalcogenides were about four times the measured ones or more."}, "notes": ["A carrier's mass is the harmonic mean over directions.", "The distance to the next band is the least at one k-point, among the states within 0.1 eV of the edge.", "Spin–orbit coupling on its heavy atoms can change the masses markedly.", "The remaining notes are on the crystal's structure and ground state.", "Nearly all the compounds of Po from which the hull is built are copies of like elements' compounds, so a missing competing phase is likelier than usual.", "Without spin–orbit coupling, the gap in r²SCAN+rVV10 of a compound of Pb, Bi or Po can be far wider than the real one, as it is in PbTe and Bi₂Te₃.", "With spin–orbit coupling a gap in r²SCAN+rVV10 is usually too narrow, so it needn't be nearer the real one than the gap without."], "structure": {"cell": {"a": 7.366, "b": 14.282, "c": 7.067}, "sites": [["K", "8j", 0.1871, 0.3615, 0], ["Zn", "4a", 0, 0, 0.25], ["Po", "8j", 0.1973, 0.1101, 0]], "relaxed_in": "r²SCAN+rVV10", "starting_structure": "a guess, made by putting other elements into another crystal's structure, with its cell estimated from like compounds, by learned potentials and a fit to DFT's volumes"}, "values": {"electron_mass_mₑ": 0.17, "electron_masses_by_direction_mₑ": {"along c": 0.16, "along b": 0.18, "along a": 0.18}, "electron_density_of_states_mass_mₑ": 0.17, "effective_density_of_conduction_states_at_300_K_per_cm3": 1.7e+18, "conduction_bottom_at": "Γ", "distance_to_the_next_conduction_band_eV": 0.82, "hole_mass_mₑ": 1.6, "hole_masses_by_direction_mₑ": {"along b": 1.3, "along a": 1.4, "along c": 2.7}, "hole_density_of_states_mass_mₑ": 2.0, "effective_density_of_valence_states_at_300_K_per_cm3": 7.3e+19, "valence_top_at": "Γ", "distance_to_the_next_valence_band_eV": 0.0}, "ground_state": {"method": "r²SCAN+rVV10", "program": "dft", "energy_above_hull_meV_per_atom": 0, "magnetic_order": "none"}, "run_times": {"this_property": ["r²SCAN+rVV10 single point with band energies (10 atoms, 32 k-points, bands at 30 k-points): 67 s on 4 vCPUs (Intel Xeon).", "r²SCAN+rVV10 single point with band energies, 5 runs (10 atoms, 32 k-points): from 15 s (bands at 88 k-points) to 78 s (bands at 320 k-points) on 16 vCPUs, summing to 3.0 min.", "BoltzTraP2, band interpolation and Boltzmann transport (10 atoms, 5 bands, 434 irreducible k-points): 11 s on 4 vCPUs (AMD EPYC).", "Together these used 53 vCPU-minutes."]}}